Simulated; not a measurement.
{"formula": "ZrI3", "space_group": "Pmmn", "property": "relaxed structure and ground state", "method": {"name": "r²SCAN0", "program": "dft", "in_general": "The crystal is relaxed with density functional theory in a plane-wave PAW code, using r²SCAN0, a hybrid of r²SCAN with a quarter of exact exchange, with spin. DFT starts from a learned potential's guess (PET-MAD or PET-OMat) where that lies near the starting structure, and from the starting structure too where the guess goes far. A few collinear magnetic orders are tried wherever a moment survives, and the relaxation keeps the starting symmetry unless such an order lowers it. All this is at 0 K, for perfectly ordered crystals, without zero-point energy, spin–orbit coupling, a Hubbard U or long-range dispersion forces. Here r²SCAN relaxes each crystal first and searches its magnetic orders. r²SCAN0 then relaxes it again on a coarser k-mesh, and its energy is corrected to the usual mesh by the change that r²SCAN shows between the two. In HSE06, where we tested it, that leaves an error of about 2 meV per atom in an insulator, and up to 20 in a metal. Where both functionals give a crystal no moments and a gap of over 0.15 eV, and r²SCAN shows that the coarser mesh displaces its structure, that is corrected in the same way.", "caveats": ["Here k is in the reciprocal axes of the conventional cell. r²SCAN0 is meant for wide gaps. In our tests, those that it put under 5 eV were 0.8 eV too wide on average.", "Spin–orbit coupling, which is left out, may narrow this gap. In our tests on 207 iodides, pooled over methods from PBE and r²SCAN to hybrids and G₀W₀, it took 0.2 eV off the gap in the median, and up to 0.5.", "An early structure has it in P6₃/mcm. This is the later one, in Pmmn, with Zr in pairs."]}, "values": {"volume_Å3_per_atom": 41.64, "density_g_per_cm3": 4.7, "formation_energy_eV_per_atom": -1.243, "band_gap_eV": 2.03, "least_direct_gap_eV": 2.1, "magnetic_order": "none"}, "structure": {"origin_choice": 2, "cell": {"a": 6.716, "b": 13.096, "c": 7.575}, "sites": [["Zr", "4f", 0.0234, 0.25, 0.2455], ["I", "2a", 0.25, 0.25, 0.9254], ["I", "2b", 0.25, 0.75, 0.4478], ["I", "4e", 0.25, 0.0896, 0.4061], ["I", "4e", 0.25, 0.5964, 0.9073]], "relaxed_in": "r²SCAN0", "starting_structure": "a calculated one from the Materials Project", "before_relaxation": {"space_group": "Pmmn", "origin_choice": 2, "cell": {"a": 6.68, "b": 13.194, "c": 7.6}, "sites": [["Zr", "4f", 0.0178, 0.25, 0.2469], ["I", "2a", 0.25, 0.25, 0.9266], ["I", "2b", 0.25, 0.75, 0.4424], ["I", "4e", 0.25, 0.0904, 0.4076], ["I", "4e", 0.25, 0.595, 0.9081]]}}, "notes_on_the_results": {"notes": ["Relaxed ZrI₃: space group Pmmn, 16 atoms in the primitive cell, 41.64 Å³ per atom, 4.70 g/cm³", "Neighbours: Zr has 6 I (1 at 2.86, 2 at 2.87 and 3 at 2.96 Å) and 2 Zr at 3.04 and 3.67 Å [ZrI₆ octahedron, angles 86 to 94°]. I1 has 2 Zr at 2.86 Å (64° apart). I2 has 2 Zr at 2.96 Å (77° apart). I3 has 2 Zr at 2.87 Å (64° apart). I4 has 2 Zr at 2.96 Å (77° apart).", "The strongest bonds, judged by their lengths, form chains, and the shortest contact between those is I–I at 4.34 Å.", "Formation energy: −1.243 eV per atom, from ω-Zr (space group P6/mmm; r²SCAN0 puts this form 18 meV per atom lower than hcp Zr) and solid I₂ (space group Cmce).", "Magnetism: no moments. No lower state with moments came from a search in r²SCAN.", "r²SCAN had relaxed the crystal to 41.76 Å³ per atom.", "Band gap (r²SCAN0): 2.03 eV, indirect, from the zone-boundary point k = (0.5, 0.5, 0.5) to the zone-boundary point k = (0, 0.5, 0.5). The least direct gap is 2.10 eV, at the zone-boundary point k = (0.5, 0.5, 0.5). Spin–orbit coupling, which is left out, may narrow this gap. In our tests on 207 iodides, pooled over methods from PBE and r²SCAN to hybrids and G₀W₀, it took 0.2 eV off the gap in the median, and up to 0.5. On this structure r²SCAN's gap is 0.57 eV, and its least direct gap is 0.60 eV. Here k is in the reciprocal axes of the conventional cell. r²SCAN0 is meant for wide gaps. In our tests, those that it put under 5 eV were 0.8 eV too wide on average."]}, "run_times": {"this_calculation": ["The learned potential PET-MAD, first guess at the structure, which DFT may not use (16 atoms): 13 s on 4 vCPUs (AMD EPYC).", "r²SCAN single point, 6 runs (16 atoms): from 9 s (18 k-points, light settings) to 26 s (18 k-points, spin-polarised, light settings) on 4 vCPUs (AMD EPYC), summing to 1.8 min.", "r²SCAN relaxation, 2 runs (16 atoms): 19 s (36 k-points, 6 steps) and 19 s (72 k-points, 2 steps) on 16 vCPUs (AMD EPYC).", "r²SCAN0 relaxation (16 atoms, 18 k-points, 6 steps): 83 s on 32 vCPUs (AMD EPYC).", "r²SCAN single point with band energies, 2 runs (16 atoms, 36 k-points): 19 s (bands at 72 k-points) and 19 s (bands at 30 k-points) on 16 vCPUs.", "r²SCAN single point with band energies (16 atoms, 36 k-points, bands at 10 k-points): 18 s on 4 vCPUs (AMD EPYC).", "r²SCAN0 single point (16 atoms, 24 k-points): 71 s on 32 vCPUs (Intel Xeon).", "r²SCAN0 single point with band energies (16 atoms, 24 k-points, bands at 2 k-points): 97 s on 32 vCPUs (AMD EPYC).", "Together these used 2.7 vCPU-hours."]}}